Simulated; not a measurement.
{"step": "Al(C2H5)3Cl* → Al(C2H5)2Cl* + C2H5*", "face": "NiAl(100)", "about": "Part of a network of reactions for the thermal atomic layer deposition of NiAl on itself. The slab was cut from the crystal at rev-vdW-DF2's lattice (a = 2.881 Å), and is 8.6 Å thick, with its lowest 57% of atoms held and Al outermost. In rev-vdW-DF2 its surface energy is 26% above that of the lowest face that was tried, (110), at chemical potentials midway between those of the film's equilibria with its two neighbouring solids. In rev-vdW-DF2's tests of this slab with Cl, CO and an adatom, a finer k-mesh than the energies' moved an energy of adsorption by up to 0.02 eV (1.4%), a wider cell (where the site was the same) by 0.007 eV (0.4%), and more held layers by 0.03 eV (1.9%), where the percentages are of those energies' mean size.", "method": "Plane-wave PAW DFT in our DFT code. rev-vdW-DF2 made the structures and vibrations, from starts that learned potentials proposed, and r²SCAN+rVV10, optB88-vdW and RPBE are single points on those structures. optB88-vdW is close kin to rev-vdW-DF2, so their agreement shows little, and RPBE has no dispersion, so it binds large fragments too weakly. A star marks what is adsorbed. Each fragment is alone in its cell on a clean face, where a film that grows is crowded and rough. Energies are electronic, with no zero-point energy unless they say so. The slab is Al48Ni36, with its lowest 48 atoms held, in a cell of 1.00 nm² by 27.5 Å, with a dipole correction. Its k-mesh is 2×2 shifted for structures and 3×3 shifted for energies, which are extrapolated from a Gaussian smearing of 0.2 eV. Each energy had a search for lower electronic states. rev-vdW-DF2's also tested for a magnet, and the other methods have spin only where it found one. Wavenumbers are with the slab held still, so by the reduced mass the stretch of a bond to one of its atoms is too low, by up to about half where that atom is much the lighter. Reactants and products are each at their lowest found, and apart, from runs that aren't among those timed here. Atoms count as bonded within 1.22 times the sum of their covalent radii plus 0.1 Å, and hollows of different stacking aren't told apart.", "search": "The learned potential PET-MAD began 18 scans and 40 guesses with the bonds half made, and refined the lowest, which it also tried at 24 other places. Another learned potential climbed from 32 copies of the lowest tops. DFT tried 4 of the lowest paths, and a lower one may exist. Moves between sites and conformers are taken to be faster than the step. One calculator jumped between all these structures, which is the likely cause of any warning on its trajectory's energy.", "known_errors": ["Against 15 barriers of small molecules on Ru, Rh, Ir and NiAl, derived from measurements (three are those of functionals that match molecular beams, one of them RPBE), the mean absolute error was 0.41 eV (46% of the mean size) in rev-vdW-DF2, 0.50 (55%) in r²SCAN+rVV10, 0.35 (39%) in optB88-vdW and 0.16 (18%) in RPBE. On average rev-vdW-DF2 put the 7 from the gas 0.56 eV (77%) too low, the 5 splittings on the surface 0.29 eV (31%) too low and the 3 recombinations 0.28 eV (22%) too high. In rev-vdW-DF2, 29 differences between them of over 0.2 eV (0.87 on average) were 58% off, and 86% had the right sign. So rev-vdW-DF2 missed our pass mark (0.2 eV and 25%, with differences under 50% off and 85% right in sign). RPBE met it. Trends between faces are barely tested. No measured case had a halogen, a precursor or a large ligand, or was on Mo or a silicide.", "In all 26 whole reactions that were checked against tabulated enthalpies (of metal halides, carbonyls and RuO₄), all four methods put the way from the gaseous precursor to the film too far uphill, by a mean 1.6 to 1.9 eV a molecule (47% to 57% of the mean size). Their spread doesn't show this error, and how it's shared among the steps is unknown.", "A random 162 steps were searched again on PET-MAD alone, about three times as hard and from another seed. In rev-vdW-DF2 its top was over 0.1 eV lower (about 14% of a typical barrier) in 24, and that much higher in 11. Only 10 of the lower ones were converged saddles that lead to the products, and those were at most 0.5 eV lower.", "As a test of the program alone, VASP made r²SCAN+rVV10 single points on the same structures for 1099 steps of smaller fragments without spin. Its barriers differed from our DFT code's by a mean 0.004 eV (0.6% of their mean size), and by at most 0.03."], "outcome": "The top is a saddle that was converged on DFT's forces, with a negative curvature along its mode. DFT relaxations from its two sides gave the structures before and after it. Those could stop at 0.05 eV/Å, so either may be a shelf and no true minimum.", "top_above_the_reactants_eV": {"rev-vdW-DF2": 0.31, "r²SCAN+rVV10": 0.43, "optB88-vdW": 0.32, "RPBE": 0.25, "range": "0.18 eV, 55% of their mean size (0.12 eV without RPBE)"}, "reaction_energy_eV": {"rev-vdW-DF2": -0.91, "r²SCAN+rVV10": -0.92, "optB88-vdW": -0.87, "RPBE": -0.85, "range": "0.07 eV, 8% of their mean size (0.05 eV without RPBE)", "signs": "agree"}, "rates": {"about": "By transition-state theory, at kT/h over the highest in free energy of the top and the two sides, with no tunnelling, diffusion or count of equivalent paths. Where two fragments meet, a constant is per site, and is to be multiplied by both coverages. The adsorbate's atoms vibrate harmonically on a rigid slab, with imaginary modes and those under 50 cm⁻¹ raised to that, which understates the entropy of what is loosely bound.", "°C": [200, 300, 400], "forward": {"rev-vdW-DF2_zero_point_change_to_the_top_eV": -0.02, "rev-vdW-DF2_prefactor_over_the_top_at_300_°C_per_s": "3.1e+12", "log10_rate_constant_per_s": {"rev-vdW-DF2": [9.3, 9.9, 10.3], "r²SCAN+rVV10": [8.1, 8.9, 9.5], "optB88-vdW": [9.3, 9.9, 10.3], "RPBE": [10.0, 10.4, 10.8], "range": [1.9, 1.5, 1.3], "range_without_RPBE": [1.2, 1.0, 0.8]}}, "backward": {"rev-vdW-DF2_zero_point_change_to_the_top_eV": 0.02, "rev-vdW-DF2_prefactor_over_the_top_at_300_°C_per_s": "2.3e+12", "log10_rate_constant_per_s": {"rev-vdW-DF2": [-0.8, 1.5, 3.1], "r²SCAN+rVV10": [-2.2, 0.4, 2.1], "optB88-vdW": [-0.4, 1.8, 3.4], "RPBE": [0.4, 2.5, 4.0], "range": [2.6, 2.1, 1.9], "range_without_RPBE": [1.8, 1.4, 1.3]}}}, "in_rev-vdW-DF2": {"apart": {"Al(C2H5)3Cl*": "C to 1 Al; Cl to 1 Al", "Al(C2H5)2Cl*": "Al to 2 Al; C to 1 Al; Cl to 1 Al", "C2H5*": "C to 1 Al"}, "along_the_path": {"before": {"eV_against_the_top_on_the_structures_mesh": -0.19, "parting_Al1–C16_Å": 2.34, "bonded": "C to 1 Al; Cl to 1 Al"}, "top": {"eV_against_the_top_on_the_structures_mesh": 0.0, "parting_Al1–C16_Å": 2.78, "bonded": "C to 1 Al; Cl to 1 Al"}, "after": {"eV_against_the_top_on_the_structures_mesh": -0.99, "parting_Al1–C16_Å": 3.8, "bonded": "Al to 2 Al; C to 1 Al (×2); Cl to 1 Al"}}, "at_the_top": {"bonds_to_the_slab_Å": {"C16–Al(s)": [2.03], "Cl23–Al(s)": [2.38]}, "own_bonds_Å": {"Al1–C2": 1.97, "C2–C5": 1.53, "Al1–C9": 1.98, "C9–C12": 1.54, "C16–C19": 1.53, "Al1–Cl23": 2.33}, "bader_charge_e": -1.03, "bader_charges_e": {"Al1": 2.1, "C2": -0.65, "C5": 0.04, "C9": -0.67, "C12": 0.03, "C16": -0.63, "C19": 0.02, "Cl23": -0.91}, "work_function_eV": {"clean": 4.22, "with_it": 3.88}, "largest_move_of_a_slab_atom_Å": 0.17, "wavenumbers_cm-1": "68i 7 43 52 58 62 77 96 105 111 120 129 164 197 211 214 224 230 249 280 330 451 521 571 608 626 679 859 878 894 908 927 937 963 995 996 1078 1151 1179 1188 1204 1214 1350 1360 1366 1372 1378 1393 1425 1437 1443 1450 1450 1458 2786 2849 2886 2898 2912 2923 2928 2931 2946 2968 2976 2977 2978 2992 2994", "structure_Å": "Al1 0.00 0.00 3.30; C2 -0.95 -0.56 4.94; H3 -0.75 0.25 5.67; H4 -0.42 -1.44 5.35; C5 -2.46 -0.83 4.86; H6 -2.87 -1.12 5.84; H7 -3.01 0.07 4.53; H8 -2.70 -1.63 4.15; C9 1.87 0.63 3.43; H10 1.99 1.48 2.73; H11 2.57 -0.14 3.06; C12 2.24 1.06 4.86; H13 2.15 0.22 5.57; H14 1.58 1.86 5.23; H15 3.27 1.43 4.92; C16 -0.60 -2.48 2.19; H17 0.44 -2.15 2.39; H18 -1.31 -1.64 2.37; C19 -0.96 -3.66 3.09; H20 -0.29 -4.51 2.89; H21 -0.88 -3.42 4.17; H22 -1.99 -3.99 2.90; Cl23 -1.50 1.54 2.41; Al(s) -0.66 -2.62 0.17; Al(s) -1.43 1.34 0.04"}}, "run_times": ["a search for a fragment's poses with the learned potential PET-MAD (107 atoms): 932 s on 16 vCPUs (AMD EPYC).", "a search for a step's saddles with the learned potential PET-MAD (107 atoms): 1,006 s on 16 vCPUs (AMD EPYC).", "rev-vdW-DF2 search for a saddle and its ends in our DFT code, with the learned potential PET-MAD choosing the steps, 2 runs (107 atoms): 566 to 1,201 s each on 16 vCPUs (AMD EPYC).", "rev-vdW-DF2 relaxation of a slab in our DFT code (84 atoms): 53 s on 16 vCPUs (Intel Xeon).", "rev-vdW-DF2 single point on a slab in our DFT code, with a search for lower electronic states, 3 runs (84 to 107 atoms): 37 to 399 s each on 16 vCPUs (AMD EPYC, Intel Xeon).", "r²SCAN+rVV10 single point on a slab in our DFT code, with a search for lower electronic states, 2 runs (84 to 107 atoms): 130 to 216 s each on 16 vCPUs (AMD EPYC).", "optB88-vdW single point on a slab in our DFT code, with a search for lower electronic states, 2 runs (84 to 107 atoms): 73 to 186 s each on 16 vCPUs (Intel Xeon).", "RPBE single point on a slab in our DFT code, with a search for lower electronic states, 2 runs (84 to 107 atoms): 44 to 76 s each on 16 vCPUs (Intel Xeon).", "searches for saddles and their ends with a learned potential, and not DFT (107 atoms): 18 s on one shared H100.", "rev-vdW-DF2 force constants of an adsorbate by finite differences in our DFT code, 4 runs (107 atoms): 457 to 1,285 s each on 16 vCPUs (AMD EPYC, Intel Xeon)."]}